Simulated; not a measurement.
{"formula": "BaNiC2", "space_group": "Amm2", "property": "Seebeck coefficient against doping and temperature", "of": {"carriers": "electrons"}, "method": {"name": "Boltzmann equation at a constant relaxation time, on HSE06's bands with spin–orbit coupling, as our own script fitted them to its levels and r²SCAN's", "program": "The DFT code and BoltzTraP2 26.3.1", "known_error": "In our tests on 16 doped crystals with gaps under 1 eV in r²SCAN, it missed 66 measured coefficients by 20 μV/K in the median, and nine in ten by under 70."}, "notes": ["BoltzTraP2 interpolated the bands from 579 k-points that symmetry leaves distinct, and misses further points near the edges by about 1 meV.", "Each mass is that of one parabolic band with as many electrons and the same conductivity or Seebeck coefficient. Those are of the electrons alone, and count the undoped crystal's own among them.", "The values without an axis are for grains of all orientations side by side.", "While one sign of carrier conducts, the coefficient depends on how the relaxation time changes with energy, and not on its length. The second set of values has scattering in proportion to the density of states, which in doped crystals missed measurements by more, nearly always falling short, and sometimes had the wrong sign.", "Doping only moves the Fermi level in the static crystal's bands, which is crude at 10²¹ per cm³. Phonon drag and polarons are left out, and whether the crystal can be so doped or so heated isn't calculated.", "The remaining notes are on the crystal's structure and ground state.", "In an intermetallic compound, boride, carbide or silicide of a transition metal, the gap in r²SCAN can be too wide as well as too narrow."], "caution": "Some of these results are doubtful; see the notes after them.", "structure": {"cell": {"a": 4.395, "b": 4.628, "c": 6.192}, "sites": [["Ba", "2a", 0, 0, 0], ["Ni", "2b", 0.5, 0, 0.3761], ["C", "4e", 0.5, 0.1431, 0.6822]], "relaxed_in": "r²SCAN", "starting_structure": "a calculated one from the Alexandria database"}, "values": {"net_doping_per_cm3": [1e+18, 1e+19, 1e+20, 1e+21], "seebeck_coefficient_microvolt_per_K": {"300 K": [-645, -447, -255, -87], "600 K": [-711, -531, -334, -147], "900 K": [-101, -503, -379, -188]}, "seebeck_coefficient_with_scattering_by_density_of_states_microvolt_per_K": {"300 K": [-569, -374, -198, -73], "600 K": [-601, -486, -293, -119], "900 K": [249, -314, -338, -154]}, "seebeck_coefficient_by_axis_microvolt_per_K": {"a": {"300 K": [-647, -450, -257, -89], "600 K": [-726, -534, -336, -150], "900 K": [-479, -559, -383, -192]}, "b": {"300 K": [-642, -445, -254, -89], "600 K": [-711, -532, -336, -149], "900 K": [-74, -498, -380, -188]}, "c": {"300 K": [-645, -447, -255, -82], "600 K": [-689, -526, -329, -141], "900 K": [130, -432, -372, -182]}}, "conductivity_over_relaxation_time_1e18_per_ohm_m_s": {"300 K": [0.025, 0.25, 2.5, 24], "600 K": [0.025, 0.24, 2.4, 24], "900 K": [0.12, 0.26, 2.4, 23]}, "conductivity_over_relaxation_time_by_axis_1e18_per_ohm_m_s": {"a": {"300 K": [0.027, 0.27, 2.7, 27], "600 K": [0.027, 0.27, 2.7, 27], "900 K": [0.089, 0.28, 2.7, 26]}, "b": {"300 K": [0.029, 0.28, 2.8, 28], "600 K": [0.028, 0.28, 2.8, 27], "900 K": [0.14, 0.3, 2.7, 27]}, "c": {"300 K": [0.019, 0.19, 1.9, 19], "600 K": [0.019, 0.19, 1.9, 18], "900 K": [0.13, 0.21, 1.8, 17]}}, "undoped_seebeck_coefficient_microvolt_per_K": {"600 K": 70, "900 K": 25}, "undoped_seebeck_coefficient_with_scattering_by_density_of_states_microvolt_per_K": {"600 K": 520, "900 K": 314}, "undoped_seebeck_coefficient_by_axis_microvolt_per_K": {"a": {"600 K": -456, "900 K": -408}, "b": {"600 K": 92, "900 K": 53}, "c": {"600 K": 335, "900 K": 239}}, "undoped_conductivity_over_relaxation_time_1e18_per_ohm_m_s": {"600 K": 0.0051, "900 K": 0.12}, "undoped_conductivity_over_relaxation_time_by_axis_1e18_per_ohm_m_s": {"a": {"600 K": 0.0033, "900 K": 0.078}, "b": {"600 K": 0.0059, "900 K": 0.14}, "c": {"600 K": 0.006, "900 K": 0.14}}, "undoped_carriers_of_each_sign_per_cm3": {"600 K": 8.8e+16, "900 K": 2.2e+18}, "fermi_level_above_the_conduction_band_bottom_eV": {"300 K": [-0.12, -0.06, 0.0, 0.11], "600 K": [-0.3, -0.18, -0.06, 0.1], "900 K": [-0.43, -0.32, -0.15, 0.07]}, "conductivity_mass_in_electron_masses": {"300 K": [1.1, 1.1, 1.1, 1.2], "600 K": [1.2, 1.2, 1.2, 1.2], "900 K": [1.2, 1.2, 1.2, 1.2]}, "seebeck_mass_in_electron_masses": {"300 K": [3.2, 3.2, 3.3, 3.1], "600 K": [3.1, 3.1, 3.1, 3.0], "900 K": [3.0, 3.0, 3.0, 2.9]}, "highest_power_factor_over_relaxation_time_1e10_W_per_m_K2_s": {"300 K": 22, "600 K": 52, "900 K": 83}, "doping_at_that_power_factor_per_cm3": {"300 K": 4e+20, "600 K": 9e+20, "900 K": 1e+21}, "seebeck_coefficient_at_that_power_factor_microvolt_per_K": {"300 K": -144, "600 K": -153, "900 K": -188}, "gap_of_these_bands_eV": 0.77}, "ground_state": {"method": "r²SCAN", "program": "dft", "energy_above_hull_meV_per_atom": 51, "magnetic_order": "none"}, "notes_on_the_results": {"notes": ["The bands are r²SCAN's, corrected by a fit to HSE06's own levels at 104 k-points. Near the edges the fit misses a point that is left out of it by about 6 meV, on average.", "The bands have a gap of 0.77 eV, against a gap of 0.35 eV in r²SCAN with spin–orbit coupling.", "Within 0.3 eV of their bottom, the conduction bands have minima at a point near k = (0.5, 0.35, 0.33) (4 valleys, in one spin–orbit branch), at a point near k = (0.5, 0.38, 0.42) (4 valleys, in one spin–orbit branch, 0.03 eV higher), at a point near k = (0.35, 0, 1) (2 valleys, in one spin–orbit branch, 0.19 eV higher), at a point near k = (0.35, 0, 1) (2 valleys, in one spin–orbit branch, 0.25 eV higher) and further off at other points. Here k is in the reciprocal axes of the conventional cell. Valleys with a barrier of under 15 meV between them count as one. Where the coupling parts the spins, a valley that is named for a point may lie beside it.", "The undoped crystal's own electrons and holes change the coefficient by 10 μV/K or more up to 10¹⁸ per cm³ at 600 K and up to 10¹⁹ at 900 K, and the second set's often at heavier doping and lower temperature too. Those values hang on the gap, and on giving electrons and holes the same relaxation time.", "The undoped values hang on the gap, and the coefficient above all on the assumption that electrons and holes have the same relaxation time. At 600 K they hold only for a perfect crystal, since a real one's defects can outnumber so few carriers. At 300 K the gap is too wide for the sums to give them.", "The highest power factor is sought among the dopings of 10¹⁷ to 10²¹ per cm³ that give the coefficient the carriers' own sign, and leave the Fermi level within 0.5 eV of the gap. At 900 K it is still rising at one of those limits.", "The remaining notes are on the crystal's structure and ground state.", "Another structure of this formula, one from our own calculations in space group P4/nmm, lies 22 meV per atom below the crystal."]}, "run_times": {"this_property": ["r²SCAN+SOC single point with band energies, 3 runs (4 atoms, 320 k-points): from 11 s (bands at 108 k-points) to 16 s (bands at 220 k-points) on 16 vCPUs, summing to 38 s.", "r²SCAN+SOC single point with band energies, 3 runs (4 atoms, 320 k-points): from 9 s (bands at 14 k-points) to 22 s (bands at 39 k-points) on 4 vCPUs, summing to 43 s.", "Gaussian-process model of a hybrid's correction to the bands, 4 runs: 2 s each on 4 vCPUs (Intel Xeon), summing to 8 s.", "HSE06+SOC single point with band energies, 3 runs (4 atoms, 180 k-points, light settings): from 38 s (bands at 25 k-points) to 43 s (bands at 20 k-points) on 16 vCPUs (AMD EPYC), summing to 2.1 min.", "BoltzTraP2, band interpolation and Boltzmann transport (4 atoms, 8 bands, 579 irreducible k-points): 11 s on 4 vCPUs (Intel Xeon).", "BoltzTraP2, band interpolation and search for valleys (4 atoms, 8 bands, 579 irreducible k-points): 6 s on 4 vCPUs (Intel Xeon).", "Together these used 48 vCPU-minutes."]}}